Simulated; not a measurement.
{"formula": "YScO3", "space_group": "R-3", "property": "Seebeck coefficient against doping and temperature", "of": {"carriers": "holes"}, "method": {"name": "Boltzmann equation at a constant relaxation time, on HSE06's bands with spin–orbit coupling, as our own script fitted them to its levels and r²SCAN's", "program": "The DFT code and BoltzTraP2 26.3.1", "known_error": "In our only tests with gaps over 1 eV in r²SCAN, on three oxides and TiCoSb, whose gaps reach 2.2 eV, it fell short of all 14 measured coefficients, typically by a third."}, "notes": ["BoltzTraP2 interpolated the bands from 334 k-points that symmetry leaves distinct, and misses further points near the edges by about 3 meV.", "Each mass is that of one parabolic band with as many holes and the same conductivity or Seebeck coefficient.", "The values without an axis are for grains of all orientations side by side.", "While one sign of carrier conducts, the coefficient depends on how the relaxation time changes with energy, and not on its length. The second set of values has scattering in proportion to the density of states, which in doped crystals missed measurements by more, nearly always falling short, and sometimes had the wrong sign.", "Doping only moves the Fermi level in the static crystal's bands, which is crude at 10²¹ per cm³. Phonon drag and polarons are left out, and whether the crystal can be so doped or so heated isn't calculated.", "The remaining notes are on the crystal's structure and ground state.", "The gap in r²SCAN is typically 20 to 30% too narrow, by our tests."], "caution": "Some of these results are doubtful; see the notes after them.", "structure": {"cell": {"a": 5.542, "c": 14.709}, "sites": [["Y", "6c", 0, 0, 0.1376], ["Sc", "6c", 0, 0, 0.3521], ["O", "18f", 0.0211, 0.3056, 0.253]], "relaxed_in": "r²SCAN", "starting_structure": "a calculated one from the Open Quantum Materials Database"}, "values": {"net_doping_per_cm3": [1e+18, 1e+19, 1e+20, 1e+21], "seebeck_coefficient_microvolt_per_K": {"300 K": [815, 616, 418, 222], "600 K": [870, 672, 473, 275], "900 K": [901, 703, 505, 306]}, "seebeck_coefficient_with_scattering_by_density_of_states_microvolt_per_K": {"300 K": [770, 572, 375, 188], "600 K": [852, 654, 455, 259], "900 K": [894, 696, 498, 300]}, "seebeck_coefficient_by_axis_microvolt_per_K": {"a": {"300 K": [807, 609, 411, 215], "600 K": [865, 666, 468, 270], "900 K": [897, 699, 501, 302]}, "c": {"300 K": [840, 641, 443, 244], "600 K": [885, 686, 488, 289], "900 K": [912, 714, 515, 316]}}, "conductivity_over_relaxation_time_1e18_per_ohm_m_s": {"300 K": [0.0087, 0.087, 0.87, 8.3], "600 K": [0.0062, 0.062, 0.62, 6.0], "900 K": [0.0049, 0.049, 0.49, 4.8]}, "conductivity_over_relaxation_time_by_axis_1e18_per_ohm_m_s": {"a": {"300 K": [0.01, 0.1, 1.0, 9.6], "600 K": [0.0069, 0.069, 0.69, 6.6], "900 K": [0.0053, 0.053, 0.53, 5.1]}, "c": {"300 K": [0.0059, 0.059, 0.59, 5.9], "600 K": [0.0049, 0.049, 0.49, 4.8], "900 K": [0.0041, 0.041, 0.41, 4.0]}}, "fermi_level_below_the_valence_band_top_eV": {"300 K": [-0.19, -0.13, -0.07, 0.0], "600 K": [-0.43, -0.31, -0.19, -0.07], "900 K": [-0.68, -0.5, -0.33, -0.14]}, "conductivity_mass_in_electron_masses": {"300 K": [3.2, 3.2, 3.2, 3.4], "600 K": [4.5, 4.5, 4.5, 4.7], "900 K": [5.8, 5.8, 5.8, 5.9]}, "seebeck_mass_in_electron_masses": {"300 K": [12, 12, 12, 12], "600 K": [9.2, 9.2, 9.2, 9.0], "900 K": [7.8, 7.8, 7.8, 7.7]}, "highest_power_factor_over_relaxation_time_1e10_W_per_m_K2_s": {"300 K": 41, "600 K": 45, "900 K": 45}, "doping_at_that_power_factor_per_cm3": {"300 K": 1e+21, "600 K": 1e+21, "900 K": 1e+21}, "seebeck_coefficient_at_that_power_factor_microvolt_per_K": {"300 K": 222, "600 K": 275, "900 K": 306}, "gap_of_these_bands_eV": 6.21}, "ground_state": {"method": "r²SCAN", "program": "dft", "energy_above_hull_meV_per_atom": 61, "magnetic_order": "none"}, "notes_on_the_results": {"notes": ["The bands are r²SCAN's, corrected by a fit to HSE06's own levels at 42 k-points. Near the edges the fit misses a point that is left out of it by about 4 meV, on average.", "The bands have a gap of 6.21 eV, against a gap of 5.02 eV in r²SCAN with spin–orbit coupling.", "Within 0.3 eV of their top, the valence bands have maxima at a point near k = (0.05, 0.35, 0.17) (6 valleys), at the zone-boundary point k = (0.5, 0, 0.5) (3 valleys, 0.09 eV lower), at a point near k = (0.06, 0.17, 0.46) (6 valleys, 0.11 eV lower), at Γ (one valley, 0.20 eV lower) and further off at other points. Here k is in the reciprocal axes of the conventional cell. Valleys with a barrier of under 15 meV between them count as one.", "The highest power factor is sought among the dopings of 10¹⁷ to 10²¹ per cm³ that give the coefficient the carriers' own sign, and leave the Fermi level within 0.5 eV of the gap. At 300, 600 and 900 K it is still rising at one of those limits.", "The remaining notes are on the crystal's structure and ground state.", "Another structure of this formula, one from the Materials Project in space group Pnma, lies 46 meV per atom below the crystal."]}, "run_times": {"this_property": ["r²SCAN+SOC single point with band energies, 5 runs (10 atoms, 4×4×4 k-mesh): from 6 s (bands at 14 k-points) to 23 s (bands at 150 k-points) on 16 vCPUs (AMD EPYC), summing to 70 s.", "r²SCAN+SOC single point with band energies (10 atoms, 4×4×4 k-mesh, bands at 10 k-points): 13 s on 4 vCPUs (AMD EPYC).", "Gaussian-process model of a hybrid's correction to the bands, 3 runs: 2 to 3 s each on 4 vCPUs (AMD EPYC), summing to 7 s.", "HSE06+SOC single point with band energies, 2 runs (10 atoms, 50 k-points, light settings): 67 s (bands at 18 k-points) and 68 s (bands at 14 k-points) on 16 vCPUs (AMD EPYC).", "BoltzTraP2, band interpolation and Boltzmann transport (10 atoms, 12 bands, 334 irreducible k-points): 8 s on 4 vCPUs (AMD EPYC).", "BoltzTraP2, band interpolation and search for valleys (10 atoms, 12 bands, 334 irreducible k-points): 4 s on 4 vCPUs (AMD EPYC).", "Together these used 57 vCPU-minutes."]}}